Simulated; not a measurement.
{"formula": "Sc2ZrAgO", "space_group": "P4/mmm", "property": "orbital make-up of the electronic states", "method": {"name": "r²SCAN, with Löwdin's projections of the states", "program": "our DFT code", "known_error": "In our tests on 61 crystals, our DFT code and VASP agreed within 0.05 eV on a centre and 1 point on a share nine times in ten, but another choice of orbitals often changes a share by 10 to 60% of itself, and typically moves a centre by 0.1 eV, or by 0.3 for an early metal's d and 0.7 for a metal's p."}, "notes": ["Our DFT code projects the states on free atoms' orbitals, made orthogonal by Löwdin's method, and our own script averages over energy, so counts and shares are approximate.", "A shell's centre is the mean energy of the middle 80% of its filled states, over all its element's atoms, and its marks are the means around their 10% and 90% points. Its count includes its share of the bonds, so a formally empty shell has one too.", "What a shell has below the lowest energy that is counted, as in the 2s bands of N, O and F, is left out, so its count can be short.", "Energies are from the Fermi level, and states are counted down to −12 eV. A shell may have gaps between its marks, so its centre is a mean and needn't be a level. Weight in a distant band can pull a mark far out, and the centre too.", "Densities of states are of both spins, and are converged to about 5%, except beside narrow peaks and in dips. Those at the Fermi level are averaged over about 0.1 eV, so beside a steep edge they take in its tail.", "The rest of the states lies in shells that aren't named, such as most elements' outer s, or in no orbital, as between the atoms. Most metals' empty p shells aren't projected on, so their neighbours' counts and shares take in part of that weight.", "The d shell of Sc is wide enough to take in part of the neighbours' states, so its weight in the filled states and at the Fermi level can be too high."], "values": {"filled_shells": {"Sc 3d": {"electrons_per_atom": 1.8, "centre_eV": -1.78, "lower_mark_eV": -6.5, "upper_mark_eV": -0.3}, "Zr 4d": {"electrons_per_atom": 3.1, "centre_eV": -1.76, "lower_mark_eV": -6.5, "upper_mark_eV": -0.3}, "Ag 4d": {"electrons_per_atom": 9.7, "centre_eV": -4.97, "lower_mark_eV": -5.1, "upper_mark_eV": -4.7}, "O 2p": {"electrons_per_atom": 4.9, "centre_eV": -7.23, "lower_mark_eV": -8.0, "upper_mark_eV": -6.3}}, "states_at_the_fermi_level_per_eV_per_atom": 0.41, "mean_states_per_eV_per_atom_in_ranges_from_the_fermi_level": {"−1.5 to 0 eV": 0.73, "−0.3 to 0 eV": 0.47, "0 to 0.3 eV": 0.45, "0 to 1.5 eV": 0.84}, "shares_at_the_fermi_level_percent": {"Sc 3d": 51, "Zr 4d": 35, "Ag 4d": 5, "O 2p": 1, "the rest": 9}, "states_at_the_fermi_level_per_eV_per_atom_of_its_element": {"Sc 3d": 0.53, "Zr 4d": 0.72, "Ag 4d": 0.095, "O 2p": 0.023}}, "structure": {"cell": {"a": 4.381, "c": 4.445}, "sites": [["Sc", "2e", 0, 0.5, 0.5], ["Zr", "1a", 0, 0, 0], ["Ag", "1c", 0.5, 0.5, 0], ["O", "1b", 0, 0, 0.5]], "relaxed_in": "r²SCAN", "starting_structure": "a calculated one from the Alexandria database"}, "ground_state": {"method": "r²SCAN", "program": "our DFT code", "energy_above_hull_meV_per_atom": 79, "magnetic_order": "none"}, "notes_on_the_results": {"notes": ["Within 1.5 eV of the Fermi level the density of states, per eV and atom and averaged over about 0.1 eV, is highest (1.31) at +1.15 eV. Within 1.5 eV of the Fermi level it is lowest (0.38) at the lower end of that range."]}, "run_times": {"this_property": ["Our DFT code, r²SCAN single point with density of states (5 atoms, 8×8×8 k-mesh, 15×15×15 k-mesh for the density of states): 19 s on 4 vCPUs (AMD EPYC)."]}}